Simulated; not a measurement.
{"formula": "Cs3NdCl6", "space_group": "Pbcm", "property": "electric field gradients and quadrupole couplings", "method": {"name": "r²SCAN+rVV10", "program": "our DFT code", "known_error": "In our tests on 74 crystals, 83 quadrupole couplings of various elements lay typically 10% from the measured ones, and within 25% four times in five, though small ones can be far off."}, "notes": ["The gradients are for atoms at rest. Vzz is the tensor's principal value of largest size. A coupling is the size of eQVzz/h, for the isotope's tabulated quadrupole moment Q (Stone, IAEA, INDC(NDS)-0833, 2021). A site's number counts its element's sites in the structure's order.", "Any hyperfine field from the 4f moments of Nd is left out.", "The remaining notes are on the crystal's structure and ground state.", "Nd is calculated as trivalent, with its 4f electrons held in the core, so their moment and levels are left out. Its PAW file is pslibrary's, regenerated with an added f projector that was set by agreement with VASP.", "The gap in r²SCAN+rVV10 is usually too narrow, but the 4f levels that are left out, above all Pr's and Tb's, can really lie inside a wide gap, and make the real one narrower still."], "caution": "Some of these results are doubtful; see the notes after them.", "structure": {"cell": {"a": 8.164, "b": 13.01, "c": 26.73}, "sites": [["Cs", "8e", 0.1782, 0.2429, 0.1609], ["Cs", "8e", 0.2753, 0.5902, 0.55], ["Cs", "8e", 0.3128, 0.5925, 0.1542], ["Nd", "4c", 0.209, 0.25, 0], ["Nd", "4d", 0.2581, 0.9178, 0.25], ["Cl", "4d", 0.121, 0.725, 0.25], ["Cl", "4d", 0.4005, 0.1088, 0.25], ["Cl", "8e", 0.0408, 0.6755, 0.0582], ["Cl", "8e", 0.0518, 0.5253, 0.6742], ["Cl", "8e", 0.2305, 0.0797, 0.558], ["Cl", "8e", 0.4454, 0.1607, 0.0585], ["Cl", "8e", 0.4596, 0.6387, 0.6725]], "relaxed_in": "r²SCAN+rVV10", "starting_structure": "a measured one from the Crystallography Open Database"}, "values": {"sites": {"Cs1": {"Vzz_1e21_V_per_m2": 3.82, "asymmetry": 0.36, "isotope": "133Cs", "quadrupole_coupling_size_MHz": 0.316, "highest_NQR_line_MHz": 0.067}, "Cs2": {"Vzz_1e21_V_per_m2": 3.55, "asymmetry": 0.17, "isotope": "133Cs", "quadrupole_coupling_size_MHz": 0.294, "highest_NQR_line_MHz": 0.063}, "Cs3": {"Vzz_1e21_V_per_m2": 4.79, "asymmetry": 0.72, "isotope": "133Cs", "quadrupole_coupling_size_MHz": 0.398, "highest_NQR_line_MHz": 0.081}, "Nd1": {"Vzz_1e21_V_per_m2": null}, "Nd2": {"Vzz_1e21_V_per_m2": null}, "Cl1": {"Vzz_1e21_V_per_m2": 1.83, "asymmetry": 0.04, "Vzz_axis": "towards a neighbouring Nd", "isotope": "35Cl", "quadrupole_coupling_size_MHz": 3.61, "highest_NQR_line_MHz": 1.8}, "Cl2": {"Vzz_1e21_V_per_m2": 1.64, "asymmetry": 0.12, "Vzz_axis": "towards a neighbouring Nd", "isotope": "35Cl", "quadrupole_coupling_size_MHz": 3.23, "highest_NQR_line_MHz": 1.62}, "Cl3": {"Vzz_1e21_V_per_m2": 2.51, "asymmetry": 0.12, "Vzz_axis": "at 16° to its shortest bond (to Nd)", "isotope": "35Cl", "quadrupole_coupling_size_MHz": 4.96, "highest_NQR_line_MHz": 2.48}, "Cl4": {"Vzz_1e21_V_per_m2": 1.74, "asymmetry": 0.89, "Vzz_axis": "towards a neighbouring Nd", "isotope": "35Cl", "quadrupole_coupling_size_MHz": 3.44, "highest_NQR_line_MHz": 1.93}, "Cl5": {"Vzz_1e21_V_per_m2": 1.7, "asymmetry": 0.38, "Vzz_axis": "at 15° to its shortest bond (to Nd)", "isotope": "35Cl", "quadrupole_coupling_size_MHz": 3.36, "highest_NQR_line_MHz": 1.72}, "Cl6": {"Vzz_1e21_V_per_m2": -1.98, "asymmetry": 0.83, "Vzz_axis": "at 90° to its shortest bond (to Nd)", "isotope": "35Cl", "quadrupole_coupling_size_MHz": 3.92, "highest_NQR_line_MHz": 2.17}, "Cl7": {"Vzz_1e21_V_per_m2": 1.89, "asymmetry": 0.74, "Vzz_axis": "towards a neighbouring Nd", "isotope": "35Cl", "quadrupole_coupling_size_MHz": 3.74, "highest_NQR_line_MHz": 2.03}}}, "ground_state": {"method": "r²SCAN+rVV10", "program": "our DFT code", "energy_above_hull_meV_per_atom": 7, "magnetic_order_without_4f_moments": "none"}, "notes_on_the_results": {"notes": ["In 10²¹ V/m², Vzz comes out as +4.26 (asymmetry 0.76) at Nd1 and −5.29 (asymmetry 0.68) at Nd2. That isn't given as a value, since the 4f electrons are frozen as a round shell, which leaves out their own gradient.", "By Löwdin's projections, Cl3's p orbital along the axis of Vzz holds 1.79 electrons, and the two across it 1.84 each on average; Cl6's p orbital along the axis of Vzz holds 1.85 electrons, and the two across it 1.81 each on average; Cl7's p orbital along the axis of Vzz holds 1.79 electrons, and the two across it 1.84 each on average. These counts move charge from anions to cations, so they compare only between sites with like neighbours, and to about 0.03 electron. In our tests an imbalance of under 0.2 electron followed the gradient poorly.", "Where the asymmetry is near 1, Vzz's sign and axis say little."]}, "run_times": {"this_property": ["Our DFT code, r²SCAN+rVV10 single point with electric field gradients (80 atoms, 18 k-points): 2.2 min on 16 vCPUs (Intel Xeon).", "Our DFT code, r²SCAN+rVV10 single point (80 atoms, 18 k-points): 4.4 min on 16 vCPUs (Intel Xeon).", "Together these used 1.8 vCPU-hours."]}}